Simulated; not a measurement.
{"formula": "Fe2IrPd2Pt2", "space_group": "C2/m", "property": "electric field gradients and quadrupole couplings", "method": {"name": "r²SCAN", "program": "our DFT code", "known_error": "These runs use our DFT code's usual PAW data, as the ground state did."}, "notes": ["The gradients are for atoms at rest. Vzz is the tensor's principal value of largest size. A coupling is the size of eQVzz/h, for the isotope's tabulated quadrupole moment Q (Stone, IAEA, INDC(NDS)-0833, 2021).", "Spin–orbit coupling is left out, which can move the gradients at and beside Ir and Pt. In our tests it moved some heavy elements' by next to nothing, and Bi's in Bi₂Se₃ by over half.", "We haven't compared a gradient at Pt with measurement, so the known error doesn't cover it.", "The gradients are those of the magnetic state, whose order, uneven filling of the orbitals or slight distortion can give a site a gradient or an asymmetry that the structure's symmetry forbids. Where it makes a site's atoms differ, the largest is given. An NQR line leaves out the hyperfine field of that order, which would split it.", "The remaining notes are on the crystal's structure and ground state.", "r²SCAN puts the magnetic metals Cr, Fe and Co too low in energy beside many of their compounds, so one that has been made can seem unstable, most of all where that element is among its competing phases.", "The magnetic orders were compared without spin–orbit coupling, which is strong on Ir, and can change which is lowest.", "r²SCAN can give a metal moments that are too large, or that the real one lacks, and can choose the wrong order."], "caution": "Some of these results are doubtful; see the notes after them.", "values": {"sites": {"Fe": {"Vzz_1e21_V_per_m2": 0.6, "asymmetry": 0.56}, "Ir": {"Vzz_1e21_V_per_m2": -2.76, "asymmetry": 0.65, "Vzz_axis": "at 85° to its shortest bond (to Fe)", "isotope": "191Ir", "quadrupole_coupling_size_MHz": 54.4, "highest_NQR_line_MHz": 29.0}, "Pd": {"Vzz_1e21_V_per_m2": 2.82, "asymmetry": 0.99, "isotope": "105Pd", "quadrupole_coupling_size_MHz": 45.0, "highest_NQR_line_MHz": 11.9}, "Pt": {"Vzz_1e21_V_per_m2": -2.95, "asymmetry": 0.98}}}, "structure": {"cell": {"a": 8.523, "b": 3.85, "c": 6.212, "beta": 99.39}, "sites": [["Fe", "4i", 0.2925, 0, 0.8491], ["Ir", "2a", 0, 0, 0], ["Pd", "4i", 0.4203, 0, 0.2678], ["Pt", "4i", 0.1413, 0, 0.4226]], "relaxed_in": "r²SCAN", "starting_structure": "a calculated one from the Alexandria database"}, "ground_state": {"method": "r²SCAN", "program": "our DFT code", "energy_above_hull_meV_per_atom": 93, "magnetic_order": "ferromagnetic", "kind_of_order_is_decided_in_this_method": false}, "notes_on_the_results": {"notes": ["By Löwdin's projections in our DFT code, Ir's d orbitals hold 8.12 electrons, and dxy + dx²−y² − (dxz + dyz)/2 − dz² is +0.03, with z along the axis of Vzz. These counts move charge from anions to cations, so they compare only between sites with like neighbours, and to about 0.03 electron. A positive imbalance makes Vzz more positive, but uneven p orbitals, which aren't counted, often outweigh it.", "The gradient at Pd and Pt is what is left of large parts that cancel. In our repeats of gradients over 0.3 × 10²¹ V/m² that passed our other checks, our DFT code's and VASP's sizes differed by over a quarter at 3 of 36 sites of Pd.", "The gradient at Ir is less sure than the known error says.", "At Fe, Pd and Pt, a coarser mesh of k-points may change the gradient by up to a quarter, or by 0.04 × 10²¹ V/m² where it is small.", "Where the asymmetry is near 1, Vzz's sign and axis say little.", "The remaining notes are on the crystal's structure and ground state.", "The magnetic order is undecided, since the lowest states are too close to rank with confidence."]}, "run_times": {"this_property": ["Our DFT code, r²SCAN single point with electric field gradients (7 atoms, 4,032 k-points, spin-polarised): 4.8 min on 16 vCPUs (Intel Xeon).", "Our DFT code, r²SCAN single point with electric field gradients on a coarser k-mesh as a check (7 atoms, 1,920 k-points, spin-polarised): 2.6 min on 16 vCPUs (Intel Xeon).", "Our DFT code, r²SCAN single point (7 atoms, 960 k-points, spin-polarised): 43 s on 16 vCPUs (AMD EPYC).", "Together these used 2.2 vCPU-hours."]}}